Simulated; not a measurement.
{"formula": "Ba3PtAg2", "space_group": "P2/m", "property": "plasma frequency and Fermi velocity", "method": {"name": "r²SCAN", "program": "The DFT code and BoltzTraP2 26.3.1", "known_error": "In our tests on 28 metals, its plasma frequencies missed the measured ones by 13% in the median and were mostly too high, most of all in the magnets Fe and FeSn, at 1.7 and 2.6 times the measured."}, "notes": ["BoltzTraP2 interpolated the bands from 270 irreducible k-points. The sums over the Fermi surface are at 300 K, without spin–orbit coupling. The plasma frequency is Drude's, unscreened. All electrons are taken to have one mean free path λ, which isn't calculated. Correlations that make electrons heavier are left out."], "values": {"plasma_frequency_eV": 2.78, "rms_fermi_velocity_1e5_m_per_s": 4.07, "resistivity_times_mean_free_path_1e-16_ohm_m2": 27.9, "lowest_plasma_frequency_eV": 2.25, "highest_plasma_frequency_eV": 3.03, "resistivity_times_mean_free_path_along_best_axis_1e-16_ohm_m2": 23.4, "resistivity_times_mean_free_path_along_worst_axis_1e-16_ohm_m2": 42.2}, "structure": {"cell": {"a": 5.924, "b": 4.353, "c": 8.796, "beta": 107.9}, "sites": [["Ba", "1a", 0, 0, 0], ["Ba", "2n", 0.3733, 0.5, 0.7164], ["Pt", "1d", 0.5, 0, 0], ["Ag", "2m", 0.1575, 0, 0.4038]], "relaxed_in": "r²SCAN", "starting_structure": "a calculated one from the Alexandria database"}, "ground_state": {"method": "r²SCAN", "program": "dft", "energy_above_hull_meV_per_atom": 107, "magnetic_order": "none"}, "notes_on_the_results": {"notes": ["The plasma frequency is 3.03 eV along a, 2.98 along b and 2.25 normal to the ab plane, with a root mean square of 2.78. On their own k-mesh, these sums have 0.64 states per eV and atom at the Fermi level.", "The resistivity times λ is 23.4 × 10⁻¹⁶ Ω m² along b, 24.3 along a and 42.2 normal to the ab plane, with a harmonic mean of 27.9."]}, "run_times": {"this_property": ["r²SCAN single point with band energies, 3 runs (6 atoms, 240 k-points): from 12 s (bands at 104 k-points) to 16 s (bands at 320 k-points) on 16 vCPUs (Intel Xeon), summing to 40 s.", "BoltzTraP2, band interpolation and Boltzmann transport, 2 runs (6 atoms, 4 bands): 3 s (104 irreducible k-points) and 3 s (270 irreducible k-points) on 4 vCPUs (AMD EPYC).", "Together these used 11 vCPU-minutes."]}}